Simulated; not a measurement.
{"formula": "Bi2O(PO4)", "space_group": "C2/c", "property": "relaxed structure and formation energy", "method": {"name": "r²SCAN", "program": "dft", "known_error": "On oxides and halides in our tests, it missed measured formation enthalpies by 0.07 eV per atom and volumes by 1% on average. Its competing phases and elements may have used any of our builds. Put on one zero, their energies agreed within 0.13 meV per atom in nine of ten, but about one magnetic run in fifty ended in another state."}, "notes": ["A learned potential took the relaxation's first steps, and DFT finished it. No distortion of lower symmetry was looked for, except any that an order of spins or orbitals brings, so the crystal may be unstable against one.", "The values with spin–orbit coupling rest on a further run, with no atom moved. All the others leave it out. In our tests on four compounds of Pb, formation energies lay 0.12 eV per atom below measured enthalpies on average without the coupling, and 0.03 below with it.", "The hull is built from a list of measured and predicted phases of these elements, in the same method. Most of those were relaxed by a learned potential and then loosely by DFT, which in a few left the potential's cell as it was.", "Without spin–orbit coupling, which lowers free atoms of Tl, Pb, Bi and Po, the cohesive energy is too high.", "A label such as Bi1 counts that element's sites, in the structure's order.", "The formation energy is relative to rhombohedral Bi, black P (measured enthalpies usually start from red P or else from white P, which lies higher) and O₂ molecules.", "Our list of phases has no other structure of this formula, so none was compared.", "The gap in r²SCAN is typically 20 to 30% too narrow, by our tests.", "With spin–orbit coupling a gap in r²SCAN is usually too narrow, so it needn't be nearer the real one than the gap without."], "structure": {"cell": {"a": 12.427, "b": 7.152, "c": 13.335, "beta": 115.28}, "sites": [["Bi", "8f", 0.0637, 0.1996, 0.4799], ["Bi", "8f", 0.1363, 0.2012, 0.8351], ["P", "8f", 0.1688, 0.3095, 0.2866], ["O", "8f", 0.0602, 0.0946, 0.9569], ["O", "8f", 0.1019, 0.3069, 0.16], ["O", "8f", 0.1414, 0.1323, 0.3393], ["O", "8f", 0.1372, 0.4731, 0.3429], ["O", "8f", 0.1959, 0.1851, 0.685]], "relaxed_in": "r²SCAN", "before_relaxation": {"source": "a calculated one from the Alexandria database", "space_group": "C2/c", "cell": {"a": 12.721, "b": 7.219, "c": 13.287, "beta": 115.1}, "sites": [["Bi", "8f", 0.0613, 0.2013, 0.4776], ["Bi", "8f", 0.135, 0.2002, 0.8339], ["P", "8f", 0.1702, 0.313, 0.2894], ["O", "8f", 0.06, 0.0958, 0.9559], ["O", "8f", 0.1049, 0.3188, 0.1616], ["O", "8f", 0.1395, 0.1343, 0.3389], ["O", "8f", 0.1413, 0.4744, 0.35], ["O", "8f", 0.1961, 0.1876, 0.6808]]}}, "values": {"formation_energy_eV_per_atom": -1.766, "energy_above_hull_meV_per_atom": 74, "cohesive_energy_eV_per_atom": 4.54, "band_gap_eV": 1.93, "gap_is_direct": true, "least_direct_gap_eV": 1.93, "density_g_per_cm3": 6.56, "volume_Å3_per_atom": 16.74, "magnetic_order": "none", "formation_energy_with_spin_orbit_eV_per_atom": -1.672, "band_gap_with_spin_orbit_eV": 1.7, "least_direct_gap_with_spin_orbit_eV": 1.72, "dimensions_of_bonding": 3, "is_polar": false, "nearest_neighbours_Å": {"P–O": 1.53, "Bi–O": 2.12}, "neighbours": {"Bi1": "5 O at 2.12 to 2.52 Å", "Bi2": "4 O (2 at 2.33, 1 at 2.39 and 1 at 2.42 Å) and 1 Bi at 3.17 Å [BiO₄ square, angles 71 to 107°]", "P": "4 O (2 at 1.53, 1 at 1.55 and 1 at 1.56 Å)", "O1": "3 Bi (1 at 2.12, 1 at 2.18 and 1 at 2.33 Å)", "O2 and O4": "1 P at 1.53 Å and 1 Bi at 2.24 to 2.33 Å (P–O–Bi 138 to 143°)", "O3 and O5": "1 P at 1.55 to 1.56 Å and 2 Bi at 2.39 to 2.52 Å"}, "lowest_mixture_of_other_formulas": [{"formula": "BiPO4", "space_group": "P2_1/c", "share_of_atoms": 0.5, "formation_energy_eV_per_atom": -2.089, "structure_is_from": "the Materials Project"}, {"formula": "Bi3O3(PO4)", "space_group": "C2/m", "share_of_atoms": 0.458, "formation_energy_eV_per_atom": -1.736, "structure_is_by_analogy": true}, {"formula": "Bi", "share_of_atoms": 0.042}], "energy_above_that_mixture_meV_per_atom": 74}, "notes_on_the_results": {"notes": ["Through its 5 O, Bi1 shares edges with 2 Bi, and corners with 2 Bi (Bi–O–Bi 128 to 136°) and 3 P. Through its 4 O, Bi2 shares an edge with 1 Bi, and corners with 2 Bi (Bi–O–Bi 128 to 136°) and 3 P. Through its 4 O, P shares corners with 6 Bi.", "No moments survive from a start with parallel spins.", "The band gap is direct, at a point near k = (0, 0.59, 0). Here k is in the reciprocal axes of the conventional cell."]}, "run_times": {"relaxation_and_ground_state": ["The learned potential PET-MAD, first guess at the structure, which DFT may not use (32 atoms): 20 s on 4 vCPUs (AMD EPYC).", "r²SCAN single point, 2 runs (32 atoms): 13 s (24 k-points, spin-polarised) and 18 s (81 k-points) on 16 vCPUs (AMD EPYC).", "r²SCAN single point (32 atoms, 15 k-points): 14 s on 4 vCPUs (AMD EPYC).", "r²SCAN relaxation (32 atoms, 24 k-points, 8 steps): 21 s on 16 vCPUs (AMD EPYC).", "r²SCAN single point with band energies, 3 runs (32 atoms, 24 k-points): from 16 s (bands at 30 k-points) to 25 s (bands at 55 k-points) on 16 vCPUs (AMD EPYC), summing to 61 s.", "r²SCAN+SOC single point with band energies, 2 runs (32 atoms, 15 k-points): 29 s (bands at 13 k-points) and 34 s (with a search for the band edges over many further k-points) on 16 vCPUs (AMD EPYC).", "Together these used 49 vCPU-minutes."]}}